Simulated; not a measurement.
{"title": "HF breaking the Si–O back bond of (*O)₂SiF₂, on amorphous SiO₂ with 1.4 free OH per nm² (after 1 HF), at site 2", "sort": "cleavage of a back bond", "process": "chemical etching, by neutral molecules or atoms in a vacuum, with no ions, light or solvent", "equation": "(*O)₂SiF₂ + HF(g) → (*O)SiF₃ + *OH", "notation": "A star marks an atom that is bound to the rest of the solid, a dot a dangling bond, and (g) one molecule or atom in the gas.", "surface": "amorphous SiO₂ with 1.4 free OH per nm². On the reacting Si atom, F took the place of OH. The surface had already been through (*O)₃SiF + HF(g) → (*O)₂SiF₂ + *OH. Each earlier step gave the lowest such product that a search found, whatever its barrier. The values are those of this slab's site 2 alone, and a glass's other sites can differ widely, even with the same formula.", "molecules": ["HF, hydrogen fluoride"], "series": [{"series": "A molecule breaks one of a surface atom's bonds (the proton's relay: none; the surface: amorphous SiO₂ with 1.4 free OH per nm²; the site: 2; the bond: to *O (a back bond); the atom's end groups: F₂; the atom's bonds to the solid: 2; the earlier steps: 1 × HF)", "what_changes": "the etchant", "here": "HF"}, {"series": "A molecule breaks one of a surface atom's bonds (the etchant: HF; the surface: amorphous SiO₂ with 1.4 free OH per nm²; the site: 2; the bond: to *O (a back bond); the atom's end groups: F₂; the atom's bonds to the solid: 2; the earlier steps: 1 × HF)", "what_changes": "the proton's relay", "here": "none"}, {"series": "A molecule breaks one of a surface atom's bonds (the etchant: HF; the proton's relay: none; the atom's end groups: F₂; the atom's bonds to the solid: 2; the earlier steps: 1 × HF; the kind of bond: one to the solid)", "what_changes": "the surface and its site, and where an atom has unlike bonds the one that breaks", "here": "amorphous SiO₂ with 1.4 free OH per nm²; site 2; (*O)₂SiF₂; bond to *O (a back bond)"}, {"series": "A molecule breaks one of a surface atom's bonds (the etchant: HF; the proton's relay: none; the surface: amorphous SiO₂ with 1.4 free OH per nm²; the site: 2; the atom's end groups at first: F; the kind of bond: one to the solid; the earlier steps' gas: HF)", "what_changes": "the number of earlier steps on that atom", "here": "1, (*O)₂SiF₂, bond to *O (a back bond)"}], "method": {"slab": "The slab was cut from a glass that the learned potential PET-MAD-S 1.6 quenched from the melt, and that r²SCAN+rVV10 relaxed to zero stress. Its lower part is held, and the cut bonds there are capped with H or OH. That potential chose which silanols to condense, and annealed the top, and r²SCAN+rVV10 then chose among several forms. For this record DFT relaxed all but the 34 held atoms of the slab's 96 (Si₂₉H₈O₅₇F₂), in a periodic cell of 12.05 by 12.04 Å at 91° (1.45 nm²) that is 25 Å high. The cell's sides and the held atoms' places were set beforehand, with our DFT code, another plane-wave PAW code.", "dft": "Plane-wave PAW DFT in VASP 6.6.1, with a cutoff of 500 eV, the Γ point alone, Gaussian smearing of 0.01 eV and a dipole correction. Each gas is one molecule in a box, at the same cutoff. The PAW datasets are VASP's F_GW_new, H_GW, O_GW_new and Si, whose projectors are applied in real space on slabs. Structures were converged on r²SCAN+rVV10's own forces, to 0.03 eV/Å unless a doubt says otherwise, by our optimiser, in which a learned potential only chooses the next point. A few later relaxations took BFGS steps instead. Each energy is then a single point from a fresh start, with its total moment held at a whole number. Where a closed shell on a slab had orbitals that polarise easily, or a narrow gap, a start with opposed moments was tried too, and a triplet if that won, if the gap was narrow or, in r²SCAN+rVV10, if one atom had filled and empty levels close together. A molecule with a small gap was tried at other total moments. Other methods began from r²SCAN+rVV10's moments, and on a slab kept an open shell's total. The lowest state is given, and that search can miss a lower one. The values in HSE06-D3(BJ), rev-vdW-DF2 and RPBE are such single points on r²SCAN+rVV10's structures, and not those methods' own minima or saddles. RPBE has no dispersion term, so can put a state that dispersion binds, as it does a large adsorbed molecule, far too high. Short launches in RPBE start each run, seed its spins, and print the charges of r²SCAN+rVV10's orbitals, which they then hold still. Their energies and forces, of which VASP can warn, aren't used. HSE06's exact exchange is on VASP's coarser grid (PRECFOCK = Fast), which by an estimate puts about 1% of such cases off by 0.02 to 0.05 eV, or over 10% of a small value.", "search": "Paths were searched with the potential PET-MAD (PET-MAD-S 1.6, learned from r²SCAN without spin), with D3(BJ) added. From 2 choices of reacting atoms it relaxed 177 poses with the bonds half made, tried to climb from 26 of them to saddles, and drove the bonds from 16 other starts, and found 38 paths, repeats included. 5 of the lowest paths were then tried in DFT. The record gives one that runs downhill from the gas if there is one, and otherwise the lowest, preferring those without side reactions. Each saddle has a negative curvature in DFT, and was followed down on both sides. A lower path, or another reaction altogether, may exist. Any barrier between the gas and the path's start wasn't searched for in DFT. Beside those counts, a second search from 35 new starts, with another learned potential, offered DFT two further paths. The path that is given came from it. The lowest product was also sought by a second search, from new starts. DFT also relaxed an adsorbed form that was built from a like step's. That gave the adsorbed complex.", "zero_point_terms": "They are harmonic, from the vibrations of 8 atoms at and around the reacting bonds, with all the others held. DFT's are from central differences of 0.03 Å, which soften the turning of an X–H, so that a free H₂'s or HF's reads up to about 200i cm⁻¹. "}, "known_errors": ["Where 17 saddles from the same search were set against experiments, mostly for small molecules on silicon and metals, r²SCAN+rVV10's energy from the gas was off by 0.38 eV on average (70% of their mean size), and too low in 16. Against seven measured activation energies of eliminations from silanes, halodisilanes and germanes in the gas, r²SCAN+rVV10 with zero-point terms was off by 0.18 eV on average (8%), and missed our mark on the changes between like reactions (0.28 eV off, or about 100% of their mean size). On those molecules ωB97M-V (7%) and CCSD(T) (5%) met our marks. The highest step of one atom's removal didn't predict the measured activation energies of eight whole etches of Si and SiO₂, and missed our mark. Three of those, all by halogens or their atoms, had a stage for which no path to a stable product was found, and the other five were off by 0.8 eV on average (about 80%). These checks, and any counts of repeated searches, are from calculations in our DFT code, another code. The quickest 26 of 28 steps that were searched afresh in both codes had the same sort of outcome, though in one a search found only a part of the path. Their r²SCAN+rVV10 barriers and other energies differed by a mean 0.018 eV (under 2%), and by at most 0.05 eV but for two reaction energies (0.13 and 0.28 eV), whose searches probably found different products. The other 2 weren't compared.", "In a random 44 steps with a whole barrier, a harder search from another seed moved that by a mean 0.04 eV (3%), and lowered no highest saddle by over 0.05 eV, but in two it found only a barrier 0.3 or 0.5 eV (5 or 48%) higher. Of eight with a partial or stray path, it lowered one by 1.05 eV (75% of those barriers' mean). Of 11 with no barrier, it gave a saddle in one. ", "Energies are electronic ones, extrapolated to no smearing, with no zero-point, thermal or entropy terms and no spin–orbit coupling. They hold for this slab and coverage, and the slab's size wasn't varied for this case.", "A surface that earlier steps prepared may not be in its lowest form. "], "doubts": ["This is one patch of 1.5 nm² of one glass, whose sites differ from each other and from other patches'. It has strained small rings, and hollows about 5 Å deep. Its two silanols are a vicinal pair, with no hydrogen bond. One top Si is strongly flattened, and may be unusually reactive."], "reacting_bonds": {"mechanism_searched": "The reacting Si atom gains F, and the O atom from which it parts gains H.", "site_and_mechanism": "directly", "bonds_to_form": ["Si72–F97", "O70–H98"], "bonds_to_break": ["F97–H98", "Si72–O70"]}, "outcome": "One saddle was found on the path.", "values": [{"quantity": "barrier", "definition": "The energy of the saddle less that of the adsorbed complex. The path itself starts 0.10 eV above the latter, and no barrier between those two was calculated.", "eV": {"r²SCAN+rVV10": 1.07, "HSE06-D3(BJ)": 1.14, "rev-vdW-DF2": 1.03, "RPBE": 0.97}, "agreement": "The slab's 3 methods with dispersion span 0.11 eV, or 10% of r²SCAN+rVV10's value.", "zero_point_term_to_add_eV": {"r²SCAN+rVV10": -0.08}}, {"quantity": "saddle's energy from the gas", "definition": "The energy of the saddle less that of the reactants apart. It's negative where the saddle lies below the gas's level.", "eV": {"r²SCAN+rVV10": 0.44, "HSE06-D3(BJ)": 0.58, "rev-vdW-DF2": 0.46, "RPBE": 0.85}, "agreement": "The slab's 3 methods with dispersion agree on the sign, and span 0.14 eV, or 32% of r²SCAN+rVV10's value. RPBE, without dispersion, has the same sign as r²SCAN+rVV10.", "zero_point_term_to_add_eV": {"r²SCAN+rVV10": 0.0}}, {"quantity": "reverse barrier", "definition": "The energy of the saddle less that of the path's end.", "eV": {"r²SCAN+rVV10": 0.86, "HSE06-D3(BJ)": 0.91, "rev-vdW-DF2": 0.79, "RPBE": 0.96}, "agreement": "The slab's 3 methods with dispersion span 0.12 eV, or 14% of r²SCAN+rVV10's value.", "zero_point_term_to_add_eV": {"r²SCAN+rVV10": -0.08}}, {"quantity": "adsorption energy", "definition": "The energy of the adsorbed complex less that of the reactants apart. It's negative where the gas binds, before it reacts. Only places near the reacting sites were searched.", "eV": {"r²SCAN+rVV10": -0.63, "HSE06-D3(BJ)": -0.56, "rev-vdW-DF2": -0.57, "RPBE": -0.11}, "agreement": "The slab's 3 methods with dispersion agree on the sign, and span 0.07 eV, or 11% of r²SCAN+rVV10's value. RPBE, without dispersion, has the same sign as r²SCAN+rVV10.", "zero_point_term_to_add_eV": {"r²SCAN+rVV10": 0.08}}, {"quantity": "reaction energy", "definition": "The energy of the path's end less that of the reactants apart. It's negative where the step releases energy. The product is the minimum in which this path ends, and may not be the lowest.", "eV": {"r²SCAN+rVV10": -0.42, "HSE06-D3(BJ)": -0.33, "rev-vdW-DF2": -0.32, "RPBE": -0.11}, "agreement": "The slab's 3 methods with dispersion agree on the sign, and span 0.10 eV, or 24% of r²SCAN+rVV10's value. RPBE, without dispersion, has the same sign as r²SCAN+rVV10.", "zero_point_term_to_add_eV": {"r²SCAN+rVV10": 0.08}}, {"quantity": "reaction energy to the lowest product found", "definition": "The same equation's energy, to the lowest product of a separate search over sites and conformers, which a learned potential proposed and DFT relaxed. No path to that product was calculated. This case's series take this value. Its route or site: directly. In it O60 is bonded to H98 and Si46; Si72 is bonded to F94, F95, F97 and O70; F97 is bonded to Si72; H98 is bonded to O60.", "eV": {"r²SCAN+rVV10": -0.57, "HSE06-D3(BJ)": -0.55, "rev-vdW-DF2": -0.57, "RPBE": -0.59}, "agreement": "The slab's 3 methods with dispersion agree on the sign, and span 0.02 eV, or 4% of r²SCAN+rVV10's value. RPBE, without dispersion, has the same sign as r²SCAN+rVV10."}], "rate_constants": {"about": "log₁₀ of rates in s⁻¹ over one saddle at one site, by harmonic transition-state theory. Each takes its method's energies, and r²SCAN+rVV10's quantum vibrations of the atoms that the zero-point terms cover, with those under 50 cm⁻¹ raised to that. The spread is that of the methods with dispersion. It isn't the whole error, since tunnelling, other paths, anharmonic motion and the other atoms' entropy are left out. None is given where a barrier is too low for the theory, or from a molecule that the method binds by under 3kT. They haven't been checked against measurements, and aren't rates of growth or etching.", "tables": [{"of": "From the gas over the saddle. It's for a free site and an ideal gas at 1 Torr, and holds while adsorbed molecules mostly desorb again. None is given where they would mostly fill the site.", "rates": [{"celsius": 25, "log10_per_second": {"r²SCAN+rVV10": -4.7, "HSE06-D3(BJ)": -7.0, "rev-vdW-DF2": -5.1, "RPBE": -11.7}, "spread_in_decades": 2.3}, {"celsius": 250, "log10_per_second": {"r²SCAN+rVV10": -1.7, "HSE06-D3(BJ)": -3.0, "rev-vdW-DF2": -1.9, "RPBE": -5.7}, "spread_in_decades": 1.3}, {"celsius": 600, "log10_per_second": {"r²SCAN+rVV10": 0.0, "HSE06-D3(BJ)": -0.8, "rev-vdW-DF2": -0.1, "RPBE": -2.4}, "spread_in_decades": 0.8}]}, {"of": "From the adsorbed complex over the saddle. The molecule can desorb instead, so this doesn't rank gases by how readily they react. ", "rates": [{"celsius": 25, "log10_per_second": {"r²SCAN+rVV10": -4.5, "HSE06-D3(BJ)": -5.6, "rev-vdW-DF2": -3.9, "RPBE": null}, "spread_in_decades": 1.7}, {"celsius": 250, "log10_per_second": {"r²SCAN+rVV10": 2.7, "HSE06-D3(BJ)": 2.1, "rev-vdW-DF2": 3.1, "RPBE": null}, "spread_in_decades": 1.0}, {"celsius": 600, "log10_per_second": {"r²SCAN+rVV10": 6.5, "HSE06-D3(BJ)": 6.2, "rev-vdW-DF2": 6.8, "RPBE": null}, "spread_in_decades": 0.6}]}, {"of": "Backwards from the path's end over the saddle.", "rates": [{"celsius": 25, "log10_per_second": {"r²SCAN+rVV10": -1.0, "HSE06-D3(BJ)": -1.9, "rev-vdW-DF2": 0.2, "RPBE": -2.8}, "spread_in_decades": 2.1}, {"celsius": 250, "log10_per_second": {"r²SCAN+rVV10": 4.5, "HSE06-D3(BJ)": 4.1, "rev-vdW-DF2": 5.2, "RPBE": 3.5}, "spread_in_decades": 1.1}, {"celsius": 600, "log10_per_second": {"r²SCAN+rVV10": 7.5, "HSE06-D3(BJ)": 7.2, "rev-vdW-DF2": 7.9, "RPBE": 6.8}, "spread_in_decades": 0.7}]}]}, "states": {"about": "All of these are r²SCAN+rVV10's, unless a key names another method. An atom's number is its place in the cell, and a bonded neighbour is any atom within about 1.3 times the sum of the covalent radii, which at a saddle can be a mere contact. Energies count from the surface before the step, with any arriving gas far away. An imaginary wavenumber is from DFT's curvature along a direction that the optimiser's model gave, so its size is roughly a lower limit. Stiff vibrations are the harmonic ones above 1300 cm⁻¹, of the atoms around the reacting bonds alone. A slab's gap and edges are those of the whole thin slab at its k-points, surface states and underside included, so they aren't the material's own. Where a molecule has no bound empty level, its LUMO is a state of its box. The dipole is the whole cell's, and is positive where its positive end is on top. Bader's charges are from VASP's smooth valence density, in basins that critic2 found, and in tests lay up to 0.23 e from those of our DFT code (about 6% of Si's, and 10% of H's). ", "in_order": [{"state": "the surface before the step", "is": "a minimum", "lengths_Å": {"Si72–O70": 1.6}, "bonded_neighbours_Å": {"O70": "Si72 1.60, Si79 1.64", "Si72": "F94 1.58, F95 1.58, O60 1.59, O70 1.60"}, "bader_charges_e": {"O70": -1.61, "Si72": 3.27}, "gap_eV": {"r²SCAN+rVV10": 5.88, "HSE06-D3(BJ)": 7.01}, "band_edges_from_the_vacuum_eV": {"r²SCAN+rVV10": {"highest_filled": -8.13, "lowest_empty": -2.26}, "HSE06-D3(BJ)": {"highest_filled": -9.08, "lowest_empty": -2.07}}, "dipole_e_Å": -0.67, "angles_deg": {"Si72–O70–Si79": 126}}, {"state": "the arriving gas", "is": "a molecule of HF", "lengths_Å": {"F97–H98": 0.92}, "stiff_vibrations_per_cm": [4055], "bonded_neighbours_Å": {"F97": "H98 0.92", "H98": "F97 0.92"}, "bader_charges_e": {"F97": -0.77, "H98": 0.77}, "homo_lumo_gap_eV": {"r²SCAN+rVV10": 9.72, "HSE06-D3(BJ)": 10.73}}, {"state": "the adsorbed complex", "is": "a minimum off the path, the lowest that was found with the gas whole, which may lie at another site", "energy_eV": -0.63, "lengths_Å": {"F97–H98": 0.96, "H98–O65": 1.59, "F97–H93": 1.76}, "stiff_vibrations_per_cm": [3200], "bonded_neighbours_Å": {"O65": "Si47 1.61, Si71 1.76", "H93": "O92 0.97", "F97": "H98 0.96", "H98": "F97 0.96"}, "bader_charges_e": {"O65": -1.6, "H93": 0.72, "F97": -0.8, "H98": 0.76, "sum over the atoms from the gas": -0.04}, "gap_eV": {"r²SCAN+rVV10": 5.84, "HSE06-D3(BJ)": 6.99}, "dipole_e_Å": -0.99, "other_bonds_since_the_reactants": "O50–Si71 formed"}, {"state": "the path's start", "is": "a minimum", "energy_eV": -0.53, "lengths_Å": {"Si72–F97": 3.0, "O70–H98": 3.54, "F97–H98": 0.95, "Si72–O70": 1.6}}, {"state": "the saddle", "is": "a saddle", "energy_eV": 0.44, "lengths_Å": {"Si72–F97": 1.9, "O70–H98": 1.16, "F97–H98": 1.21, "Si72–O70": 1.73}, "angles_deg": {"H98–F97–Si72": 76, "O70–Si72–F97": 72, "F97–H98–O70": 128, "Si72–O70–H98": 84}, "imaginary_wavenumber_per_cm": 776, "stiff_vibrations_per_cm": [1990], "bonded_neighbours_Å": {"O70": "H98 1.16, Si79 1.67, Si72 1.73", "Si72": "F94 1.59, F95 1.62, F97 1.90, O60 1.61, O70 1.73", "F97": "H98 1.21, Si72 1.90", "H98": "O70 1.16, F97 1.21"}, "bader_charges_e": {"O70": -1.57, "Si72": 3.28, "F97": -0.79, "H98": 0.7, "sum over the atoms from the gas": -0.09}, "gap_eV": {"r²SCAN+rVV10": 5.85, "HSE06-D3(BJ)": 6.98}, "dipole_e_Å": -0.61}, {"state": "the path's end", "is": "a minimum", "energy_eV": -0.42, "lengths_Å": {"Si72–F97": 1.57, "O70–H98": 0.96, "F97–H98": 2.47, "Si72–O70": 2.84}, "stiff_vibrations_per_cm": [3827], "bonded_neighbours_Å": {"O70": "H98 0.96, Si79 1.63", "Si72": "F97 1.57, F95 1.57, F94 1.58, O60 1.60", "F97": "Si72 1.57", "H98": "O70 0.96"}, "bader_charges_e": {"O70": -1.46, "Si72": 3.28, "F97": -0.83, "H98": 0.67, "sum over the atoms from the gas": -0.17}, "gap_eV": {"r²SCAN+rVV10": 5.97, "HSE06-D3(BJ)": 7.09}, "dipole_e_Å": -0.57}]}, "structures": {"about": "Positions in Å of the reacting groups and the atoms that hold them, with the vacuum along +z. The minima and saddles are r²SCAN+rVV10's. The slab is periodic in its plane, so two bonded atoms may be printed a cell apart.", "the path's start": "O60 8.15 6.01 13.07; O70 9.89 6.74 15.07; Si72 8.69 5.82 14.56; Si79 11.49 6.47 15.03; F94 7.48 5.91 15.57; F95 9.22 4.32 14.68; F97 8.24 8.78 14.51; H98 8.08 9.71 14.43", "the saddle": "O60 8.12 6.00 13.06; O70 9.94 6.95 15.13; Si72 8.53 6.10 14.61; Si79 11.55 6.51 15.09; F94 7.37 5.90 15.68; F95 9.24 4.66 14.80; F97 8.12 7.96 14.66; H98 9.29 7.90 14.98", "the path's end": "O60 7.95 6.02 13.09; O70 9.91 7.52 14.70; Si72 7.49 6.03 14.62; Si79 11.32 6.77 14.98; F94 6.07 5.36 14.78; F95 8.50 5.18 15.47; F97 7.31 7.45 15.28; H98 9.64 8.23 15.30"}, "run_times": ["search for the lowest product with the learned potential PET-MAD and D3(BJ), 2 runs (96 to 98 atoms): 531 to 661 s each on 16 vCPUs (AMD EPYC).", "relaxations with the learned potential PET-MAD and D3(BJ) (96 atoms): 519 s on 8 vCPUs (AMD EPYC).", "search for the step's paths with the learned potential PET-MAD and D3(BJ) (98 atoms): 3,650 s on 16 vCPUs (AMD EPYC).", "starts for a second search with the learned potential PET-MAD and D3(BJ) (98 atoms): 449 s on 8 vCPUs (AMD EPYC).", "searches for saddles and their ends with a learned potential, and not DFT (98 atoms): 52 s on one shared H100.", "single points on a second search's paths with the learned potential PET-MAD and D3(BJ) (98 atoms): 102 s on 4 vCPUs (Intel Xeon).", "first guesses at the step's saddles with the learned potential PET-MAD and D3(BJ) (98 atoms): 391 s on 16 vCPUs (AMD EPYC).", "relaxations with a learned potential, and not DFT (98 atoms): 53 s on one shared H100.", "checks of the proposed structures with the learned potential PET-MAD and D3(BJ) (98 atoms): 25 s on 8 vCPUs (Intel Xeon).", "single points of a molecule or a capped cluster in HSE06-D3(BJ), ωB97M-V, r²SCAN+rVV10, in a triple-zeta basis, in PySCF (2 atoms): 10 s on 8 vCPUs (AMD EPYC)."]}